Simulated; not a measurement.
{"formula": "Rb2VO3", "space_group": "Cmcm", "property": "magnetic ground state among collinear orders", "method": {"name": "r²SCAN+U (U = 1 eV on V)", "program": "dft", "known_error": "On oxides and halides with a U in our tests, it told rightly whether a magnet has a net moment or is an antiferromagnet in 158 of 184, missed measured ordered moments by 0.3 μB on average, and gave an order to 10 of 11 that really have none. Its competing phases and elements may have used any of our builds. Put on one zero, their energies agreed within 0.13 meV per atom in nine of ten, but about one magnetic run in fifty ended in another state."}, "notes": ["The moments are spins alone, and a site's is that within a sphere whose radius is about 0.4 of its atom's shortest bond.", "A label such as O1 counts that element's sites, in the structure's order.", "A U can give moments to a compound with one d electron that really has none, as it does the metal SrVO₃, and VO₂, whose ions really pair."], "caution": "Some of these results are doubtful; see the notes after them.", "structure": {"cell": {"a": 10.349, "b": 7.274, "c": 5.429}, "sites": [["Rb", "8g", 0.1639, 0.1536, 0.25], ["V", "4c", 0, 0.5868, 0.25], ["O", "4c", 0, 0.8222, 0.25], ["O", "8e", 0.3815, 0, 0]], "relaxed_in": "r²SCAN+U (U = 1 eV on V)", "starting_structure": "a calculated one from the Open Quantum Materials Database"}, "values": {"magnetic_order": "ferromagnetic", "kind_of_order_is_decided_in_this_method": false, "net_moment_μB_per_formula_unit": 1.0, "magnetisation_T": 0.11, "site_moments_μB": {"V": 0.75, "O1": -0.06}, "list_of_orders": [{"order": "spins opposed in none of the V–V pairs at 2.99 Å, all at 6.31 Å and all at 6.32 Å", "energy_meV_per_magnetic_atom": 0.0}, {"order": "parallel spins", "energy_meV_per_magnetic_atom": 0}, {"order": "spins opposed in none of the V–V pairs at 2.99 Å, half at 6.31 Å and half at 6.32 Å", "energy_meV_per_magnetic_atom": 0.0}, {"order": "spins opposed in 1/4 of the V–V pairs at 2.99 Å, half at 6.31 Å and 3/4 at 6.32 Å", "energy_meV_per_magnetic_atom": 7.8}, {"order": "spins opposed in all of the V–V pairs at 2.99 Å, all at 6.31 Å and none at 6.32 Å", "energy_meV_per_magnetic_atom": 30}]}, "ground_state": {"method": "r²SCAN+U", "program": "dft", "energy_above_hull_meV_per_atom": 20}, "notes_on_the_results": {"notes": ["By their coarse meshes of k-points, the list's energies can be several meV off.", "The magnetic order is undecided, since the lowest states are too close to rank with confidence. One of them has opposed spins and no net moment, and the values are for another.", "This is the lowest state found from 11 collinear starts. The list's distances and energies, per V, are from rougher runs with fewer k-points, on the structure relaxed from parallel spins. With the full k-points, and relaxed only where that promised a gain, the best other state lies within 0.1 meV per V of it. The gap depends on the order: in r²SCAN+U and on the same k-points, another state, with opposed spins and no net moment, has a gap that is 0.06 eV wider. The list leaves out further states, from +15.5 up.", "The electrons with a U may settle in several states, and this is the lowest that a search found in this cell."]}}